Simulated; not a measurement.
{"formula": "Ca2SeI2", "space_group": "R-3m", "property": "spin–orbit splittings at the band edges", "method": {"name": "r²SCAN with spin–orbit coupling", "program": "dft", "known_error": "In our tests on 11 semiconductors with no atom heavier than tellurium, r²SCAN's split-off energies were typically 5% under the measured ones (in Carrier and Wei, arXiv:cond-mat/0403409), while its gaps are usually too narrow, and its spin splittings have had only one test against measurement (Sakano et al., arXiv:1205.3005)."}, "notes": ["The bands, and so the gap, were made self-consistent with spin–orbit coupling, with no atom moved.", "The crystal has an inversion, which with time reversal keeps every level twofold, so no band's spins are split.", "Coordinates of k are in the reciprocal axes of the conventional cell.", "The remaining notes are on the crystal's structure and ground state.", "The gap in r²SCAN+rVV10 is typically 20 to 30% too narrow, by our tests.", "With spin–orbit coupling a gap in r²SCAN+rVV10 is usually too narrow, so it needn't be nearer the real one than the gap without."], "values": {"r²SCAN_gap_without_the_coupling_eV": 3.2, "r²SCAN_gap_with_the_coupling_eV": 2.95, "valence_top_at": "Γ", "conduction_bottom_at": "zone-boundary point k = (0.5, 0, 0.5)", "valence_spin_splitting_meV": 0, "valence_spin_splitting_coefficient_α_eV_Å": 0, "conduction_spin_splitting_meV": 0, "conduction_spin_splitting_coefficient_α_eV_Å": 0}, "structure": {"cell": {"a": 4.313, "c": 31.436}, "sites": [["Ca", "6c", 0, 0, 0.3864], ["Se", "3a", 0, 0, 0], ["I", "6c", 0, 0, 0.2217]], "relaxed_in": "r²SCAN+rVV10", "starting_structure": "a calculated one, made by putting other elements into a structure from the Materials Project or the Crystallography Open Database and relaxing it with the learned potential PET-OMat"}, "ground_state": {"method": "r²SCAN+rVV10", "program": "dft", "energy_above_hull_meV_per_atom": 14, "magnetic_order": "none"}, "notes_on_the_results": {"notes": ["Without the coupling, the valence edge at Γ has three levels within 67 meV. With it, the second pair of levels there lies 32 meV lower than the first, and the third 468 meV lower. The closest fit to one threefold level has a split-off energy of 449 meV. That doesn't count as a value, since without the coupling another level lies 480 meV lower, and the coupling here may be strong enough to mingle the two.", "Without the coupling, the conduction edge isn't a threefold level that lies clear of the other bands, so it gets no split-off energy."]}, "run_times": {"this_property": ["r²SCAN single point, 2 runs (5 atoms): 5 s (64 k-points) and 10 s (338 k-points) on 4 vCPUs (Intel Xeon).", "r²SCAN single point with band energies, 2 runs (5 atoms, 64 k-points): 6 s (bands at 28 k-points) and 9 s (bands at 49 k-points) on 4 vCPUs (Intel Xeon).", "r²SCAN+SOC single point with band energies (5 atoms, 64 k-points, with a search for the band edges over many further k-points): 8 s on 16 vCPUs (AMD EPYC).", "Together these used 4.1 vCPU-minutes."]}}